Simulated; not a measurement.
{"formula": "NpS2", "space_group": "Fm-3m", "property": "effective masses", "method": {"name": "r²SCAN without spin–orbit coupling or phonons, as the bare bands' conductivity masses, averaged over each edge's carriers at 300 K", "program": "The DFT code and BoltzTraP2 26.3.1", "known_error": "We have no test on magnets or on bands as narrow as its electrons', whose masses depend strongly on the functional, and whose real carriers often hop as small polarons."}, "notes": ["The distance to the next band is the least at one k-point, among the states within 0.1 eV of the edge.", "A density-of-states mass is that of one band with both spins which would hold as many carriers.", "Spin–orbit coupling splits a degenerate valence top, and in our tests on nine cubic crystals made the holes' density-of-states mass 1.8 times lighter.", "The moments are held in their order, which a real crystal may have lost at 300 K. Another order, even of nearly the same energy, can halve or double a heavy mass.", "In reality an actinide's 5f bands are much changed by spin–orbit coupling and by correlation, which are left out, so the figures for any edge that is made of them are only a rough guide.", "Coordinates of k are in the reciprocal axes of the conventional cell.", "The remaining notes are on the crystal's structure and ground state.", "A partly filled 5f shell has several states in r²SCAN, and a calculation can end in one that is up to 0.1 eV per atom above the lowest, with another gap and another ranking of the magnetic orders.", "The ground state's moments on neptunium are the spins alone, without the orbital moments that spin–orbit coupling brings. The real moments on neptunium, and their order, may be quite different, or they may vanish.", "r²SCAN puts the filled 5f levels of neptunium too high and the empty ones too low, so the real gap may be much wider than r²SCAN's.", "With spin–orbit coupling a gap in r²SCAN is usually too narrow, so it needn't be nearer the real one than the gap without.", "r²SCAN can choose the wrong magnetic order, or give one to a crystal that really has none."], "caution": "Some of these results are doubtful; see the notes after them.", "values": {"electron_mass_mₑ": 5.9, "electron_density_of_states_mass_mₑ": 23, "effective_density_of_conduction_states_at_300_K_per_cm3": 2.8e+21, "conduction_bottom_at": "L", "distance_to_the_next_conduction_band_of_its_spin_eV": 0.07, "distance_to_the_conduction_bottom_of_the_other_spin_eV": 0.85, "hole_mass_mₑ": 2.8, "hole_density_of_states_mass_mₑ": 9.1, "effective_density_of_valence_states_at_300_K_per_cm3": 6.9e+20, "valence_top_at": "L", "distance_to_the_next_valence_band_of_its_spin_eV": 0.0, "distance_to_the_valence_top_of_the_other_spin_eV": 0.14}, "structure": {"cell": {"a": 6.493}, "sites": [["Np", "4a", 0, 0, 0], ["S", "8c", 0.25, 0.25, 0.25]], "relaxed_in": "r²SCAN", "starting_structure": "a calculated one, made by putting other elements into a structure from the Materials Project or the Crystallography Open Database and relaxing it with the learned potential PET-OMat"}, "ground_state": {"method": "r²SCAN", "program": "dft", "energy_above_hull_meV_per_atom": 21, "magnetic_order": "ferromagnetic"}, "notes_on_the_results": {"notes": ["Two bands of one spin meet at the valence top, to within 5 meV.", "HSE06 puts the valence top near k = (0.4, 0, 0), so the holes' masses may differ from these.", "The gap of these bands, 0.99 eV, is well under HSE06's, 1.89, so their edges may be other states than the real ones, or have other shapes."]}, "run_times": {"this_property": ["r²SCAN single point with band energies, 5 runs (3 atoms, 8×8×8 k-mesh, spin-polarised): from 11 s (bands at 35 k-points) to 28 s (bands at 320 k-points) on 4 vCPUs (Intel Xeon), summing to 1.8 min.", "BoltzTraP2, band interpolation and Boltzmann transport (3 atoms, 9 bands, 446 irreducible k-points): 13 s on 4 vCPUs (Intel Xeon).", "Together these used 8.0 vCPU-minutes."]}}